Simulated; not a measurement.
{"formula": "K2GeAs2", "space_group": "Ibam", "property": "effective masses", "method": {"name": "r²SCAN+rVV10 without spin–orbit coupling or phonons, as the bare bands' conductivity masses, averaged over each edge's carriers at 300 K", "program": "The DFT code and BoltzTraP2 26.3.1", "known_error": "In our tests against HSE06 with spin–orbit coupling, r²SCAN's mean masses were 8% off for the electrons of 12 semiconductors and 13% off for the holes of nine, which were mostly too light."}, "notes": ["A carrier's mass is the harmonic mean over directions.", "The distance to the next band is the least at one k-point, among the states within 0.1 eV of the edge.", "Coordinates of k are in the reciprocal axes of the conventional cell."], "caution": "The crystal's structure or ground state is in some doubt; see the notes after the results.", "structure": {"cell": {"a": 6.957, "b": 13.291, "c": 6.528}, "sites": [["K", "8j", 0.1662, 0.3575, 0], ["Ge", "4a", 0, 0, 0.25], ["As", "8j", 0.1736, 0.1039, 0]], "relaxed_in": "r²SCAN+rVV10", "starting_structure": "a measured one from the Crystallography Open Database"}, "values": {"electron_mass_mₑ": 1.2, "electron_masses_by_direction_mₑ": {"along c": 1.0, "along a": 1.2, "along b": 1.6}, "electron_density_of_states_mass_mₑ": 2.0, "effective_density_of_conduction_states_at_300_K_per_cm3": 7.2e+19, "conduction_bottom_at": "near k = (0, 1, 0.32)", "distance_to_the_next_conduction_band_eV": 0.21, "hole_mass_mₑ": 1.2, "hole_masses_by_direction_mₑ": {"along c": 0.55, "along b": 2.2, "along a": 6.4}, "hole_density_of_states_mass_mₑ": 1.7, "effective_density_of_valence_states_at_300_K_per_cm3": 5.7e+19, "valence_top_at": "zone-boundary point k = (0, 1, 0)", "distance_to_the_next_valence_band_eV": 0.41}, "ground_state": {"method": "r²SCAN+rVV10", "program": "dft", "energy_above_hull_meV_per_atom": 0, "magnetic_order": "none"}, "notes_on_the_results": {"notes": ["The remaining notes are on the crystal's structure and ground state.", "At its size, the gap in r²SCAN+rVV10 is typically 20 to 40% too narrow, by our tests, and can be under half the real one."]}, "run_times": {"this_property": ["r²SCAN+rVV10 single point with band energies, 2 runs (10 atoms, 32 k-points): 10 s (bands at 1 k-point) and 12 s (bands at 40 k-points) on 4 vCPUs (AMD EPYC).", "r²SCAN+rVV10 single point with band energies, 5 runs (10 atoms, 32 k-points): from 11 s (bands at 320 k-points) to 26 s (bands at 263 k-points) on 16 vCPUs (AMD EPYC), summing to 94 s.", "BoltzTraP2, band interpolation and Boltzmann transport (10 atoms, 5 bands, 774 irreducible k-points): 31 s on 4 vCPUs (AMD EPYC).", "Together these used 29 vCPU-minutes."]}}